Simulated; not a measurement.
{"formula": "Rb2LiPbF6", "space_group": "R-3m", "property": "Bader charges", "method": {"name": "r²SCAN, with Bader's analysis of the density", "program": "our DFT code", "known_error": "In our tests on over 100 crystals, our DFT code's and VASP's mean charges of an element differed by 0.01 e in the median, and by about 0.3 e at most, in perchlorates, where our DFT code's match a calculation with all the electrons."}, "notes": ["Sites are numbered by element in the order of the structure's list, and are given only where an element's atoms differ by 0.05 e or more.", "A Bader charge is not an oxidation state: in a salt it's usually smaller, and in an alloy it also counts how the atoms share the space.", "Our own script averages the atoms' charges, and gives any maximum of the density on a bond between two like atoms of a non-metal or metalloid to those atoms.", "The values leave out spin–orbit coupling.", "The remaining notes are on the crystal's structure and ground state.", "The gap of a halide in r²SCAN is typically 25 to 35% too narrow, by our tests."], "values": {"mean_charges_e": {"Rb": 0.92, "Li": 0.91, "Pb": 2.02, "F": -0.79}, "charges_of_unlike_sites_e": {"Pb1": 1.58, "Pb2": 2.46, "F1": -0.86, "F2": -0.72}, "mean_basin_volumes_Å3": {"Rb": 26.2, "Li": 3.2, "Pb": 17.4, "F": 17.1}}, "structure": {"cell": {"a": 6.143, "c": 32.474}, "sites": [["Rb", "6c", 0, 0, 0.1188], ["Rb", "6c", 0, 0, 0.2728], ["Li", "6c", 0, 0, 0.3937], ["Pb", "3a", 0, 0, 0], ["Pb", "3b", 0, 0, 0.5], ["F", "18h", 0.1638, 0.8362, 0.6168], ["F", "18h", 0.1607, 0.8393, 0.4638]], "relaxed_in": "r²SCAN", "starting_structure": "a calculated one from the Open Quantum Materials Database"}, "ground_state": {"method": "r²SCAN", "program": "our DFT code", "energy_above_hull_meV_per_atom": 43, "magnetic_order": "none"}, "run_times": {"this_property": ["Our DFT code, r²SCAN single point with Bader charges (20 atoms, 108 k-points): 23 s on 4 vCPUs (Intel Xeon)."]}}